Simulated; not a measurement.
{"formula": "UFe4P12", "space_group": "Im-3", "property": "orbital make-up of the electronic states", "method": {"name": "r²SCAN, with Löwdin's projections of the states", "program": "our DFT code", "known_error": "In our tests on 61 crystals, our DFT code and VASP agreed within 0.05 eV on a centre and 1 point on a share nine times in ten, but another choice of orbitals often changes a share by 10 to 60% of itself, and typically moves a centre by 0.1 eV, or by 0.3 for an early metal's d and 0.7 for a metal's p."}, "notes": ["Our DFT code projects the states on free atoms' orbitals, made orthogonal by Löwdin's method, and our own script averages over energy, so counts and shares are approximate.", "A shell's centre is the mean energy of the middle 80% of its filled states, over all its element's atoms, and its marks are the means around their 10% and 90% points. Its count includes its share of the bonds, so a formally empty shell has one too.", "Energies are from the valence-band top, and states are counted down to −12 eV, or −17 for U 6d and P 3p. A shell may have gaps between its marks, so its centre is a mean and needn't be a level. Weight in a distant band can pull a mark far out, and the centre too.", "In reality the 5f states of U are much changed by spin–orbit coupling and by correlation, which are left out, so their figures are only a rough guide.", "The shares of the highest filled and the lowest empty state are means over any states that are degenerate with them. Those within 0.3 eV can differ, since a flatter band nearby can outweigh that state.", "The rest of the states lies in shells that aren't named, such as most elements' outer s, or in no orbital, as between the atoms. Most metals' empty p shells aren't projected on, so their neighbours' counts and shares take in part of that weight.", "The d shell of U is wide enough to take in part of the neighbours' states, so its weight in the filled states can be too high.", "The remaining notes are on the crystal's structure and ground state.", "A partly filled 5f shell has several states in r²SCAN, and a calculation can end in one that is up to 0.1 eV per atom above the lowest, with another gap and another ranking of the magnetic orders.", "The ground state's moments on uranium are the spins alone, without the orbital moments that spin–orbit coupling brings. The real moments on uranium, and their order, may be quite different, or they may vanish.", "r²SCAN can choose the wrong magnetic order, or give one to a crystal that really has none."], "caution": "The crystal's structure or ground state is in some doubt; see the notes after the results.", "structure": {"cell": {"a": 7.746}, "sites": [["U", "2a", 0, 0, 0], ["Fe", "8c", 0.25, 0.25, 0.25], ["P", "24g", 0, 0.1511, 0.35]], "relaxed_in": "r²SCAN", "starting_structure": "a calculated one from the Materials Project"}, "values": {"filled_shells": {"U 6d": {"electrons_per_atom": 2.8, "centre_eV": -5.4, "lower_mark_eV": null, "upper_mark_eV": -1.4}, "U 5f": {"electrons_per_atom": 3.1, "centre_eV": -0.86, "lower_mark_eV": -3.4, "upper_mark_eV": -0.3}, "Fe 3d": {"electrons_per_atom": 7.1, "centre_eV": -1.81, "lower_mark_eV": -4.6, "upper_mark_eV": -0.7}, "P 3p": {"electrons_per_atom": 3.4, "centre_eV": -4.23, "lower_mark_eV": -9.4, "upper_mark_eV": -1.3}}, "shares_within_0.3_eV_of_the_valence_band_top_percent": {"U 5f": 57, "Fe 3d": 26, "P 3p": 13, "U 6d": 1, "the rest": 3}, "shares_within_0.3_eV_of_the_conduction_band_bottom_percent": {"U 5f": 77, "Fe 3d": 11, "P 3p": 7, "U 6d": 1, "the rest": 3}, "shares_of_the_highest_filled_state_percent": {"Fe 3d": 84, "P 3p": 13, "the rest": 3}, "shares_of_the_lowest_empty_state_percent": {"U 5f": 82, "Fe 3d": 12, "P 3p": 4, "the rest": 1}, "other_spins_edge_below_the_valence_band_top_eV": 0.06, "other_spins_edge_above_the_conduction_band_bottom_eV": 0.65, "top_and_bottom_have_opposite_spins": false}, "ground_state": {"method": "r²SCAN", "program": "our DFT code", "energy_above_hull_meV_per_atom": 0, "magnetic_order": "ferromagnetic", "kind_of_order_is_decided_in_this_method": false}, "notes_on_the_results": {"notes": ["Part of U 6d lies far down, among the s bands, which pull its lower mark down to −12.0 eV, so that isn't given as a value.", "The remaining notes are on the crystal's structure and ground state.", "In r²SCAN, a gap as narrow as this crystal's is often half the real one, or less."]}, "run_times": {"this_property": ["Our DFT code, r²SCAN single point with density of states (34 atoms, 75 k-points, 405-point k-mesh for the density of states, spin-polarised): 3.1 min on 16 vCPUs (AMD EPYC)."]}}